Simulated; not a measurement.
{"formula": "Sc6Ge2PS3", "space_group": "C2/m", "property": "orbital make-up of the electronic states", "method": {"name": "r²SCAN, with Löwdin's projections of the states", "program": "our DFT code", "known_error": "In our tests on 61 crystals, our DFT code and VASP agreed within 0.05 eV on a centre and 1 point on a share nine times in ten, but another choice of orbitals often changes a share by 10 to 60% of itself, and typically moves a centre by 0.1 eV, or by 0.3 for an early metal's d and 0.7 for a metal's p."}, "notes": ["Our DFT code projects the states on free atoms' orbitals, made orthogonal by Löwdin's method, and our own script averages over energy, so counts and shares are approximate.", "A shell's centre is the mean energy of the middle 80% of its filled states, over all its element's atoms, and its marks are the means around their 10% and 90% points. Its count includes its share of the bonds, so a formally empty shell has one too.", "Energies are from the Fermi level, and states are counted down to −17 eV. A shell may have gaps between its marks, so its centre is a mean and needn't be a level. Weight in a distant band can pull a mark far out, and the centre too.", "Densities of states are of both spins, and are converged to about 5%, except beside narrow peaks and in dips. Those at the Fermi level are averaged over about 0.1 eV, so beside a steep edge they take in its tail.", "The rest of the states lies in shells that aren't named, such as most elements' outer s, or in no orbital, as between the atoms. Most metals' empty p shells aren't projected on, so their neighbours' counts and shares take in part of that weight.", "The d shell of Sc is wide enough to take in part of the neighbours' states, so its weight in the filled states and at the Fermi level can be too high."], "structure": {"cell": {"a": 16.5, "b": 3.769, "c": 7.584, "beta": 103.65}, "sites": [["Sc", "4i", 0.1643, 0, 0.0839], ["Sc", "4i", 0.1657, 0, 0.5831], ["Sc", "4i", 0.4983, 0, 0.756], ["Ge", "4i", 0.3331, 0, 0.6667], ["P", "2a", 0, 0, 0], ["S", "2c", 0, 0, 0.5], ["S", "4i", 0.3345, 0, 0.1653]], "relaxed_in": "r²SCAN", "starting_structure": "a calculated one from the Alexandria database"}, "values": {"filled_shells": {"Sc 3d": {"electrons_per_atom": 1.8, "centre_eV": -2.95, "lower_mark_eV": null, "upper_mark_eV": -0.7}, "Ge 4s": {"electrons_per_atom": 1.4, "centre_eV": -8.53, "lower_mark_eV": -9.2, "upper_mark_eV": -6.9}, "Ge 4p": {"electrons_per_atom": 3.3, "centre_eV": -1.99, "lower_mark_eV": -4.3, "upper_mark_eV": -0.9}, "P 3p": {"electrons_per_atom": 4.1, "centre_eV": -3.31, "lower_mark_eV": -4.9, "upper_mark_eV": -2.1}, "S 3p": {"electrons_per_atom": 4.8, "centre_eV": -4.96, "lower_mark_eV": -6.0, "upper_mark_eV": -3.6}}, "states_at_the_fermi_level_per_eV_per_atom": 0.2, "mean_states_per_eV_per_atom_in_ranges_from_the_fermi_level": {"−1.5 to 0 eV": 0.31, "−0.3 to 0 eV": 0.18, "0 to 0.3 eV": 0.26, "0 to 1.5 eV": 0.52}, "shares_at_the_fermi_level_percent": {"Sc 3d": 76, "Ge 4p": 11, "S 3p": 5, "P 3p": 2, "the rest": 6}, "states_at_the_fermi_level_per_eV_per_atom_of_its_element": {"Sc 3d": 0.31, "Ge 4s": 0.001, "Ge 4p": 0.14, "P 3p": 0.046, "S 3p": 0.042}}, "ground_state": {"method": "r²SCAN", "program": "our DFT code", "energy_above_hull_meV_per_atom": 11, "magnetic_order": "none"}, "notes_on_the_results": {"notes": ["Part of Sc 3d lies far down, among the s bands, which pull its lower mark down to −7.9 eV, so that isn't given as a value.", "Within 1.5 eV of the Fermi level the density of states, per eV and atom and averaged over about 0.1 eV, is highest (1.01) at the upper end of that range. Within 1.5 eV of the Fermi level it is lowest (0.15) at −0.40 eV."]}, "run_times": {"this_property": ["Our DFT code, r²SCAN single point with density of states (12 atoms, 500 k-points, 2,916-point k-mesh for the density of states): 73 s on 16 vCPUs (AMD EPYC)."]}}